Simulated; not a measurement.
{"material": "amorphous Y₂Zr₂O₇ on GaN", "family": "amorphous insulators on GaN and silicon carbide", "design": {"channel": "GaN", "host": "Y", "guest": "Zr", "share": 0.5, "nitrogen": 0}, "what": "one periodic stack of partly crystallised Y₂Zr₂O₇ and GaN(0001), with two interfaces", "formula": "Ga120Y18Zr18H18N120O72", "method": "Quenched from the melt with the learned potential PET-MAD, and partly relaxed in r²SCAN with the channel's inner planes held. The barriers use this stack's line-up, HSE06 edges for the channel, and dielectric-dependent PBE0 edges for the vibrating glass. The channel is two mirrored halves, whose backs are capped with hydrogen and face each other across a gap.", "check_against_measurements": {"summary": "Barriers for holes were compared with 18 photoemission values from three groups, mostly of simple oxides on GaN. A change of insulator within one group's values was 0.63 eV off, against 1.03 eV for predicting no change, but among the metal oxides alone it was hardly better than predicting no change. Barriers for electrons failed the same check (1.6 eV off, no better than no change), and oxynitrides, the interface's own dipole and the other properties are unchecked.", "properties": {"barrier for holes": {"bar": "missed, with an error in a change of 0.63 eV, where 0.5 was allowed and predicting no change gives 1.03", "least_change_taken_as_resolved": "0.65 eV"}}, "failed": {"barrier for electrons": "an error in a change of 1.63 eV, against a bar of 0.50 and 1.60 for predicting no change"}}, "known_limit": "Against 12 measured cases on GaN and SiC, ten of this method's conduction edges were within about 0.8 eV, as often high as low. MgO's was about 3 eV too low, and that of an oxide of Al and Ti 1.5 eV too high. So a change in the barrier for electrons between insulators was no better than predicting none.", "caveats": ["By our own rule, a cell is partly crystallised if its cations' strongest Bragg peak is over half a perfect crystal's. Glassy ones have 0.15 to 0.4 of it, and some lie between.", "The hybrid's gaps of these glasses can miss those of real films by about 2 eV either way. Silica's is 9.9 eV against a measured 8.9 (Afanas'ev and Stesmans, 2000), and MgO's barriers on GaN are 2.3 eV for holes and 0.1 for electrons, against a measured 1.2 and 2.8 (Supardan and colleagues, 2019)."], "against_photoemission": "This very pair wasn't compared. In the check's ZrO₂ on GaN, the insulator's conduction edge over the channel's valence edge is 0.32 eV below one group's measured value, and the barrier for holes is 0.75 eV above one group's measured value. This design may miss by another amount.", "quench_ps": 13.8, "partly_crystallised": true, "strongest_bragg_peak_of_the_cations": 0.677, "barriers_ev": {"electrons": 1.239, "holes": 1.332}, "r2scan_gap_at_one_k_point_ev": 2.145, "largest_force_left_ev_angstrom": 0.113, "structure_from_learned_potential": {"lattice_angstrom": [[9.567, 5.524, 0.0], [-9.567, 5.524, 0.0], [0.0, 0.0, 44.867]], "sites_fractional": [["Ga", 0.9977, 0.4973, 0.6244], ["Ga", 0.1636, 0.8284, 0.6289], ["Ga", 0.9933, 0.992, 0.6261], ["Ga", 0.1619, 0.3281, 0.6252], ["Ga", 0.3331, 0.6678, 0.6263], ["Ga", 0.3241, 0.1582, 0.6246], ["Ga", 0.4895, 0.4864, 0.6267], ["Ga", 0.6585, 0.8216, 0.6256], ["Ga", 0.4962, 0.0017, 0.6258], ["Ga", 0.6627, 0.3325, 0.6238], ["Ga", 0.8299, 0.6636, 0.623], ["Ga", 0.8277, 0.1634, 0.6268], ["N", 0.1649, 0.6651, 0.6118], ["N", 0.3257, 0.9926, 0.6113], ["N", 0.1586, 0.161, 0.611], ["N", 0.3284, 0.4977, 0.6122], ["N", 0.4979, 0.8338, 0.6117], ["N", 0.4922, 0.324, 0.6104], ["N", 0.6577, 0.6557, 0.6107], ["N", 0.8272, 0.9948, 0.6127], ["N", 0.664, 0.1649, 0.6111], ["N", 0.8316, 0.4973, 0.6102], ["N", 0.0002, 0.831, 0.6114], ["N", 0.9953, 0.3278, 0.6114], ["Ga", 0.1669, 0.6674, 0.5681], ["Ga", 0.332, 0.9985, 0.5679], ["Ga", 0.1655, 0.1659, 0.5675], ["Ga", 0.3331, 0.5, 0.5681], ["Ga", 0.4998, 0.8336, 0.568], ["Ga", 0.4989, 0.3324, 0.5673], ["Ga", 0.665, 0.6651, 0.5675], ["Ga", 0.8327, 0.9996, 0.5683], ["Ga", 0.6664, 0.1661, 0.5676], ["Ga", 0.8333, 0.4997, 0.567], ["Ga", 0.0015, 0.8338, 0.5678], ["Ga", 0.9993, 0.3323, 0.5677], ["N", 0.0, 0.5, 0.5532], ["N", 0.1667, 0.8333, 0.5532], ["N", 0.0, 0.0, 0.5532], ["N", 0.1667, 0.3333, 0.5532], ["N", 0.3333, 0.6667, 0.5532], ["N", 0.3333, 0.1667, 0.5532], ["N", 0.5, 0.5, 0.5532], ["N", 0.6667, 0.8333, 0.5532], ["N", 0.5, 0.0, 0.5532], ["N", 0.6667, 0.3333, 0.5532], ["N", 0.8333, 0.6667, 0.5532], ["N", 0.8333, 0.1667, 0.5532], ["Ga", 0.0, 0.5, 0.5096], ["Ga", 0.1667, 0.8333, 0.5096], ["Ga", 0.0, 0.0, 0.5096], ["Ga", 0.1667, 0.3333, 0.5096], ["Ga", 0.3333, 0.6667, 0.5096], ["Ga", 0.3333, 0.1667, 0.5096], ["Ga", 0.5, 0.5, 0.5096], ["Ga", 0.6667, 0.8333, 0.5096], ["Ga", 0.5, 0.0, 0.5096], ["Ga", 0.6667, 0.3333, 0.5096], ["Ga", 0.8333, 0.6667, 0.5096], ["Ga", 0.8333, 0.1667, 0.5096], ["N", 0.1667, 0.6667, 0.4953], ["N", 0.3333, 1.0, 0.4953], ["N", 0.1667, 0.1667, 0.4953], ["N", 0.3333, 0.5, 0.4953], ["N", 0.5, 0.8333, 0.4953], ["N", 0.5, 0.3333, 0.4953], ["N", 0.6667, 0.6667, 0.4953], ["N", 0.8333, 1.0, 0.4953], ["N", 0.6667, 0.1667, 0.4953], ["N", 0.8333, 0.5, 0.4953], ["N", 0.0, 0.8333, 0.4953], ["N", 1.0, 0.3333, 0.4953], ["Ga", 0.1667, 0.6667, 0.4517], ["Ga", 0.3333, 1.0, 0.4517], ["Ga", 0.1667, 0.1667, 0.4517], ["Ga", 0.3333, 0.5, 0.4517], ["Ga", 0.5, 0.8333, 0.4517], ["Ga", 0.5, 0.3333, 0.4517], ["Ga", 0.6667, 0.6667, 0.4517], ["Ga", 0.8333, 1.0, 0.4517], ["Ga", 0.6667, 0.1667, 0.4517], ["Ga", 0.8333, 0.5, 0.4517], ["Ga", 0.0, 0.8333, 0.4517], ["Ga", 1.0, 0.3333, 0.4517], ["N", 0.0, 0.5, 0.4374], ["N", 0.1667, 0.8333, 0.4374], ["N", 0.0, 0.0, 0.4374], ["N", 0.1667, 0.3333, 0.4374], ["N", 0.3333, 0.6667, 0.4374], ["N", 0.3333, 0.1667, 0.4374], ["N", 0.5, 0.5, 0.4374], ["N", 0.6667, 0.8333, 0.4374], ["N", 0.5, 0.0, 0.4374], ["N", 0.6667, 0.3333, 0.4374], ["N", 0.8333, 0.6667, 0.4374], ["N", 0.8333, 0.1667, 0.4374], ["Ga", 0.0, 0.5, 0.3938], ["Ga", 0.1667, 0.8333, 0.3938], ["Ga", 0.0, 0.0, 0.3938], ["Ga", 0.1667, 0.3333, 0.3938], ["Ga", 0.3333, 0.6667, 0.3938], ["Ga", 0.3333, 0.1667, 0.3938], ["Ga", 0.5, 0.5, 0.3938], ["Ga", 0.6667, 0.8333, 0.3938], ["Ga", 0.5, 0.0, 0.3938], ["Ga", 0.6667, 0.3333, 0.3938], ["Ga", 0.8333, 0.6667, 0.3938], ["Ga", 0.8333, 0.1667, 0.3938], ["N", 0.1667, 0.6667, 0.3795], ["N", 0.3333, 1.0, 0.3795], ["N", 0.1667, 0.1667, 0.3795], ["N", 0.3333, 0.5, 0.3795], ["N", 0.5, 0.8333, 0.3795], ["N", 0.5, 0.3333, 0.3795], ["N", 0.6667, 0.6667, 0.3795], ["N", 0.8333, 1.0, 0.3795], ["N", 0.6667, 0.1667, 0.3795], ["N", 0.8333, 0.5, 0.3795], ["N", 0.0, 0.8333, 0.3795], ["N", 1.0, 0.3333, 0.3795], ["H", 0.3333, 1.0, 0.3568], ["H", 0.1667, 0.1667, 0.3568], ["H", 0.3333, 0.5, 0.3568], ["H", 0.5, 0.8333, 0.3568], ["H", 0.6667, 0.6667, 0.3568], ["H", 0.6667, 0.1667, 0.3568], ["H", 0.8333, 0.5, 0.3568], ["H", 0.0, 0.8333, 0.3568], ["H", 1.0, 0.3333, 0.3568], ["Ga", 0.0088, 0.5038, 0.9991], ["Ga", 0.1715, 0.8361, 0.9992], ["Ga", 0.0049, 0.0018, 0.9995], ["Ga", 0.1693, 0.3332, 0.0004], ["Ga", 0.3392, 0.6744, 0.0014], ["Ga", 0.3394, 0.1684, 0.0076], ["Ga", 0.4977, 0.5028, 0.0], ["Ga", 0.6741, 0.8343, 0.9987], ["Ga", 0.5107, 0.0032, 0.0001], ["Ga", 0.6746, 0.3374, 0.9989], ["Ga", 0.8361, 0.6659, 0.001], ["Ga", 0.8409, 0.1699, 0.999], ["N", 0.1704, 0.6715, 0.0149], ["N", 0.3419, 0.0023, 0.0147], ["N", 0.1709, 0.1667, 0.0147], ["N", 0.3319, 0.5021, 0.0148], ["N", 0.5099, 0.8371, 0.0147], ["N", 0.506, 0.3368, 0.0143], ["N", 0.6688, 0.6671, 0.0144], ["N", 0.8393, 0.0029, 0.0139], ["N", 0.6742, 0.1714, 0.0137], ["N", 0.8403, 0.5022, 0.0143], ["N", 0.0042, 0.8353, 0.0138], ["N", 0.0039, 0.334, 0.0145], ["Ga", 0.1665, 0.6667, 0.0578], ["Ga", 0.3343, 0.9981, 0.0586], ["Ga", 0.1653, 0.1665, 0.0587], ["Ga", 0.3328, 0.5003, 0.0579], ["Ga", 0.5018, 0.8337, 0.0579], ["Ga", 0.503, 0.3358, 0.0584], ["Ga", 0.667, 0.6674, 0.0577], ["Ga", 0.8336, 0.0004, 0.0574], ["Ga", 0.6681, 0.1677, 0.0573], ["Ga", 0.8348, 0.5004, 0.0576], ["Ga", 0.0006, 0.8335, 0.0575], ["Ga", 0.9999, 0.3334, 0.0576], ["N", 0.0, 0.5, 0.0722], ["N", 0.1667, 0.8333, 0.0722], ["N", 0.0, 0.0, 0.0722], ["N", 0.1667, 0.3333, 0.0722], ["N", 0.3333, 0.6667, 0.0722], ["N", 0.3333, 0.1667, 0.0722], ["N", 0.5, 0.5, 0.0722], ["N", 0.6667, 0.8333, 0.0722], ["N", 0.5, 0.0, 0.0722], ["N", 0.6667, 0.3333, 0.0722], ["N", 0.8333, 0.6667, 0.0722], ["N", 0.8333, 0.1667, 0.0722], ["Ga", 0.0, 0.5, 0.1158], ["Ga", 0.1667, 0.8333, 0.1158], ["Ga", 0.0, 0.0, 0.1158], ["Ga", 0.1667, 0.3333, 0.1158], ["Ga", 0.3333, 0.6667, 0.1158], ["Ga", 0.3333, 0.1667, 0.1158], ["Ga", 0.5, 0.5, 0.1158], ["Ga", 0.6667, 0.8333, 0.1158], ["Ga", 0.5, 0.0, 0.1158], ["Ga", 0.6667, 0.3333, 0.1158], ["Ga", 0.8333, 0.6667, 0.1158], ["Ga", 0.8333, 0.1667, 0.1158], ["N", 0.1667, 0.6667, 0.13], ["N", 0.3333, 1.0, 0.13], ["N", 0.1667, 0.1667, 0.13], ["N", 0.3333, 0.5, 0.13], ["N", 0.5, 0.8333, 0.13], ["N", 0.5, 0.3333, 0.13], ["N", 0.6667, 0.6667, 0.13], ["N", 0.8333, 1.0, 0.13], ["N", 0.6667, 0.1667, 0.13], ["N", 0.8333, 0.5, 0.13], ["N", 0.0, 0.8333, 0.13], ["N", 1.0, 0.3333, 0.13], ["Ga", 0.1667, 0.6667, 0.1737], ["Ga", 0.3333, 1.0, 0.1737], ["Ga", 0.1667, 0.1667, 0.1737], ["Ga", 0.3333, 0.5, 0.1737], ["Ga", 0.5, 0.8333, 0.1737], ["Ga", 0.5, 0.3333, 0.1737], ["Ga", 0.6667, 0.6667, 0.1737], ["Ga", 0.8333, 1.0, 0.1737], ["Ga", 0.6667, 0.1667, 0.1737], ["Ga", 0.8333, 0.5, 0.1737], ["Ga", 0.0, 0.8333, 0.1737], ["Ga", 1.0, 0.3333, 0.1737], ["N", 0.0, 0.5, 0.1879], ["N", 0.1667, 0.8333, 0.1879], ["N", 0.0, 0.0, 0.1879], ["N", 0.1667, 0.3333, 0.1879], ["N", 0.3333, 0.6667, 0.1879], ["N", 0.3333, 0.1667, 0.1879], ["N", 0.5, 0.5, 0.1879], ["N", 0.6667, 0.8333, 0.1879], ["N", 0.5, 0.0, 0.1879], ["N", 0.6667, 0.3333, 0.1879], ["N", 0.8333, 0.6667, 0.1879], ["N", 0.8333, 0.1667, 0.1879], ["Ga", 0.0, 0.5, 0.2315], ["Ga", 0.1667, 0.8333, 0.2315], ["Ga", 0.0, 0.0, 0.2315], ["Ga", 0.1667, 0.3333, 0.2315], ["Ga", 0.3333, 0.6667, 0.2315], ["Ga", 0.3333, 0.1667, 0.2315], ["Ga", 0.5, 0.5, 0.2315], ["Ga", 0.6667, 0.8333, 0.2315], ["Ga", 0.5, 0.0, 0.2315], ["Ga", 0.6667, 0.3333, 0.2315], ["Ga", 0.8333, 0.6667, 0.2315], ["Ga", 0.8333, 0.1667, 0.2315], ["N", 0.1667, 0.6667, 0.2458], ["N", 0.3333, 1.0, 0.2458], ["N", 0.1667, 0.1667, 0.2458], ["N", 0.3333, 0.5, 0.2458], ["N", 0.5, 0.8333, 0.2458], ["N", 0.5, 0.3333, 0.2458], ["N", 0.6667, 0.6667, 0.2458], ["N", 0.8333, 1.0, 0.2458], ["N", 0.6667, 0.1667, 0.2458], ["N", 0.8333, 0.5, 0.2458], ["N", 0.0, 0.8333, 0.2458], ["N", 1.0, 0.3333, 0.2458], ["H", 0.3333, 1.0, 0.2685], ["H", 0.1667, 0.1667, 0.2685], ["H", 0.3333, 0.5, 0.2685], ["H", 0.5, 0.8333, 0.2685], ["H", 0.6667, 0.6667, 0.2685], ["H", 0.6667, 0.1667, 0.2685], ["H", 0.8333, 0.5, 0.2685], ["H", 0.0, 0.8333, 0.2685], ["H", 1.0, 0.3333, 0.2685], ["O", 0.5188, 0.8656, 0.9095], ["Y", 0.775, 0.9664, 0.6945], ["O", 0.4079, 0.5844, 0.7755], ["Zr", 0.8761, 0.8321, 0.9332], ["O", 0.294, 0.1416, 0.6656], ["O", 0.364, 0.5079, 0.9004], ["O", 0.6661, 0.2497, 0.7221], ["Y", 0.5629, 0.6905, 0.8103], ["O", 0.4754, 0.0163, 0.6665], ["O", 0.0362, 0.3344, 0.9082], ["O", 0.87, 0.5618, 0.7141], ["O", 0.2244, 0.686, 0.9068], ["O", 0.0819, 0.8974, 0.7308], ["O", 0.988, 0.9839, 0.6685], ["Y", 0.1696, 0.4967, 0.6929], ["O", 0.0276, 0.853, 0.9004], ["O", 0.1962, 0.17, 0.9003], ["O", 0.7812, 0.8543, 0.802], ["Zr", 0.7124, 0.5115, 0.8638], ["O", 0.1564, 0.3147, 0.6676], ["O", 0.1622, 0.3089, 0.9596], ["O", 0.0111, 0.0068, 0.958], ["O", 0.0613, 0.0105, 0.8488], ["Y", 0.0776, 0.3984, 0.8315], ["O", 0.0205, 0.5567, 0.8393], ["O", 0.551, 0.3555, 0.8939], ["Y", 0.4921, 0.7069, 0.8792], ["O", 0.8454, 0.1686, 0.9569], ["O", 0.8861, 0.6499, 0.7794], ["Zr", 0.5481, 0.164, 0.8775], ["O", 0.8358, 0.675, 0.6639], ["O", 0.6937, 0.1643, 0.9039], ["O", 0.2154, 0.4132, 0.736], ["O", 0.6894, 0.3587, 0.9584], ["O", 0.7947, 0.1019, 0.7654], ["O", 0.5377, 0.0459, 0.841], ["Zr", 0.8232, 0.3407, 0.6899], ["Zr", 0.0302, 0.718, 0.8105], ["Y", 0.7347, 0.447, 0.7548], ["O", 0.5654, 0.9108, 0.716], ["O", 0.5306, 0.9964, 0.9592], ["Zr", 0.2499, 0.0276, 0.7562], ["O", 0.3734, 0.019, 0.9011], ["Y", 0.2259, 0.5115, 0.9346], ["O", 0.2067, 0.722, 0.7917], ["O", 0.6502, 0.7931, 0.6661], ["O", 0.3998, 0.0271, 0.7867], ["O", 0.5647, 0.4404, 0.7264], ["Y", 0.9071, 0.8718, 0.7628], ["Zr", 0.3781, 0.865, 0.8195], ["O", 0.0288, 0.4944, 0.9591], ["Zr", 0.986, 0.2427, 0.7519], ["Y", 0.6326, 0.4974, 0.9342], ["O", 0.8038, 0.7946, 0.719], ["Y", 0.5782, 0.0554, 0.7528], ["O", 0.3447, 0.7014, 0.9611], ["O", 0.9646, 0.3717, 0.7227], ["O", 0.4751, 0.4498, 0.6668], ["O", 0.668, 0.3427, 0.6652], ["Zr", 0.3839, 0.8571, 0.6949], ["O", 0.665, 0.8645, 0.851], ["O", 0.8131, 0.1674, 0.669], ["Y", 0.8504, 0.8644, 0.8627], ["O", 0.3804, 0.6971, 0.8377], ["Zr", 0.2374, 0.5856, 0.763], ["O", 0.2354, 0.3335, 0.8325], ["Zr", 0.3438, 0.8551, 0.934], ["O", 0.725, 0.6963, 0.901], ["O", 0.1552, 0.8095, 0.6714], ["O", 0.8258, 0.6694, 0.9596], ["O", 0.0734, 0.4158, 0.7839], ["O", 0.8391, 0.5092, 0.8981], ["Y", 0.8574, 0.3573, 0.93], ["O", 0.979, 0.1192, 0.7175], ["O", 0.8629, 0.9968, 0.9086], ["O", 0.9954, 0.4811, 0.6656], ["O", 0.3655, 0.1633, 0.8503], ["O", 0.3329, 0.6827, 0.6679], ["Zr", 0.1284, 0.1378, 0.8136], ["O", 0.6643, 0.2481, 0.7836], ["Y", 0.7374, 0.0325, 0.8143], ["Zr", 0.5095, 0.2365, 0.8076], ["O", 0.6546, 0.3291, 0.844], ["O", 0.315, 0.2026, 0.787], ["O", 0.1017, 0.9213, 0.7932], ["O", 0.7122, 0.8554, 0.9575], ["O", 0.2874, 0.1909, 0.7258], ["Zr", 0.1425, 0.1519, 0.6902], ["O", 0.5662, 0.4267, 0.7893], ["O", 0.5585, 0.5558, 0.8511], ["O", 0.9563, 0.175, 0.8262], ["O", 0.2074, 0.8684, 0.9597], ["O", 0.8803, 0.6901, 0.8464], ["Zr", 0.9794, 0.7531, 0.6965], ["O", 0.4776, 0.4939, 0.9604], ["O", 0.2475, 0.6821, 0.725], ["O", 0.3802, 0.0056, 0.7261], ["Y", 0.6471, 0.6096, 0.6902], ["Zr", 0.0492, 0.1752, 0.9265], ["Y", 0.3905, 0.3883, 0.7558], ["O", 0.1981, 0.8466, 0.8487], ["Y", 0.0506, 0.6677, 0.8813], ["O", 0.5333, 0.8793, 0.7926], ["Zr", 0.6876, 0.0003, 0.9316], ["Y", 0.3623, 0.3545, 0.872], ["O", 0.0509, 0.1127, 0.7726], ["Zr", 0.2057, 0.0074, 0.877], ["Y", 0.4806, 0.2302, 0.694]]}, "structure_after_r2scan": {"lattice_angstrom": [[9.567, 5.524, 0.0], [-9.567, 5.524, 0.0], [0.0, 0.0, 44.867]], "sites_fractional": [["Ga", 0.9978, 0.4976, 0.6244], ["Ga", 0.1626, 0.8287, 0.6285], ["Ga", 0.9944, 0.9935, 0.6258], ["Ga", 0.1621, 0.3288, 0.6249], ["Ga", 0.3326, 0.6685, 0.6259], ["Ga", 0.326, 0.1604, 0.6245], ["Ga", 0.4899, 0.4908, 0.6261], ["Ga", 0.6601, 0.8235, 0.6257], ["Ga", 0.4958, 0.0016, 0.6258], ["Ga", 0.662, 0.3331, 0.6244], ["Ga", 0.8302, 0.6644, 0.6231], ["Ga", 0.8275, 0.1644, 0.6269], ["N", 0.1643, 0.6658, 0.6116], ["N", 0.3258, 0.9936, 0.6114], ["N", 0.1598, 0.1621, 0.6108], ["N", 0.3271, 0.4987, 0.6115], ["N", 0.4985, 0.8345, 0.6117], ["N", 0.4933, 0.3268, 0.6105], ["N", 0.6595, 0.6582, 0.6104], ["N", 0.828, 0.9964, 0.6125], ["N", 0.6634, 0.1658, 0.6113], ["N", 0.8312, 0.4974, 0.6105], ["N", 0.0, 0.8316, 0.6113], ["N", 0.9951, 0.3281, 0.6112], ["Ga", 0.1667, 0.6675, 0.568], ["Ga", 0.3319, 0.9985, 0.568], ["Ga", 0.1657, 0.1661, 0.5675], ["Ga", 0.3328, 0.5002, 0.5679], ["Ga", 0.5, 0.8338, 0.568], ["Ga", 0.4992, 0.3328, 0.5674], ["Ga", 0.6653, 0.6654, 0.5674], ["Ga", 0.8327, 0.9999, 0.5683], ["Ga", 0.6664, 0.1664, 0.5678], ["Ga", 0.8331, 0.4996, 0.5672], ["Ga", 0.0013, 0.8338, 0.5678], ["Ga", 0.9992, 0.3323, 0.5677], ["N", 0.0, 0.5, 0.5532], ["N", 0.1667, 0.8333, 0.5532], ["N", 0.0, 0.0, 0.5532], ["N", 0.1667, 0.3333, 0.5532], ["N", 0.3333, 0.6667, 0.5532], ["N", 0.3333, 0.1667, 0.5532], ["N", 0.5, 0.5, 0.5532], ["N", 0.6667, 0.8333, 0.5532], ["N", 0.5, 0.0, 0.5532], ["N", 0.6667, 0.3333, 0.5532], ["N", 0.8333, 0.6667, 0.5532], ["N", 0.8333, 0.1667, 0.5532], ["Ga", 0.0, 0.5, 0.5096], ["Ga", 0.1667, 0.8333, 0.5096], ["Ga", 0.0, 0.0, 0.5096], ["Ga", 0.1667, 0.3333, 0.5096], ["Ga", 0.3333, 0.6667, 0.5096], ["Ga", 0.3333, 0.1667, 0.5096], ["Ga", 0.5, 0.5, 0.5096], ["Ga", 0.6667, 0.8333, 0.5096], ["Ga", 0.5, 0.0, 0.5096], ["Ga", 0.6667, 0.3333, 0.5096], ["Ga", 0.8333, 0.6667, 0.5096], ["Ga", 0.8333, 0.1667, 0.5096], ["N", 0.1667, 0.6667, 0.4953], ["N", 0.3333, 1.0, 0.4953], ["N", 0.1667, 0.1667, 0.4953], ["N", 0.3333, 0.5, 0.4953], ["N", 0.5, 0.8333, 0.4953], ["N", 0.5, 0.3333, 0.4953], ["N", 0.6667, 0.6667, 0.4953], ["N", 0.8333, 1.0, 0.4953], ["N", 0.6667, 0.1667, 0.4953], ["N", 0.8333, 0.5, 0.4953], ["N", 0.0, 0.8333, 0.4953], ["N", 1.0, 0.3333, 0.4953], ["Ga", 0.1667, 0.6667, 0.4517], ["Ga", 0.3333, 1.0, 0.4517], ["Ga", 0.1667, 0.1667, 0.4517], ["Ga", 0.3333, 0.5, 0.4517], ["Ga", 0.5, 0.8333, 0.4517], ["Ga", 0.5, 0.3333, 0.4517], ["Ga", 0.6667, 0.6667, 0.4517], ["Ga", 0.8333, 1.0, 0.4517], ["Ga", 0.6667, 0.1667, 0.4517], ["Ga", 0.8333, 0.5, 0.4517], ["Ga", 0.0, 0.8333, 0.4517], ["Ga", 1.0, 0.3333, 0.4517], ["N", 0.0, 0.5, 0.4374], ["N", 0.1667, 0.8333, 0.4374], ["N", 0.0, 0.0, 0.4374], ["N", 0.1667, 0.3333, 0.4374], ["N", 0.3333, 0.6667, 0.4374], ["N", 0.3333, 0.1667, 0.4374], ["N", 0.5, 0.5, 0.4374], ["N", 0.6667, 0.8333, 0.4374], ["N", 0.5, 0.0, 0.4374], ["N", 0.6667, 0.3333, 0.4374], ["N", 0.8333, 0.6667, 0.4374], ["N", 0.8333, 0.1667, 0.4374], ["Ga", 0.0, 0.5, 0.3938], ["Ga", 0.1667, 0.8333, 0.3938], ["Ga", 0.0, 0.0, 0.3938], ["Ga", 0.1667, 0.3333, 0.3938], ["Ga", 0.3333, 0.6667, 0.3938], ["Ga", 0.3333, 0.1667, 0.3938], ["Ga", 0.5, 0.5, 0.3938], ["Ga", 0.6667, 0.8333, 0.3938], ["Ga", 0.5, 0.0, 0.3938], ["Ga", 0.6667, 0.3333, 0.3938], ["Ga", 0.8333, 0.6667, 0.3938], ["Ga", 0.8333, 0.1667, 0.3938], ["N", 0.1667, 0.6667, 0.3795], ["N", 0.3333, 1.0, 0.3795], ["N", 0.1667, 0.1667, 0.3795], ["N", 0.3333, 0.5, 0.3795], ["N", 0.5, 0.8333, 0.3795], ["N", 0.5, 0.3333, 0.3795], ["N", 0.6667, 0.6667, 0.3795], ["N", 0.8333, 1.0, 0.3795], ["N", 0.6667, 0.1667, 0.3795], ["N", 0.8333, 0.5, 0.3795], ["N", 0.0, 0.8333, 0.3795], ["N", 1.0, 0.3333, 0.3795], ["H", 0.3333, 1.0, 0.3568], ["H", 0.1667, 0.1667, 0.3568], ["H", 0.3333, 0.5, 0.3568], ["H", 0.5, 0.8333, 0.3568], ["H", 0.6667, 0.6667, 0.3568], ["H", 0.6667, 0.1667, 0.3568], ["H", 0.8333, 0.5, 0.3568], ["H", 0.0, 0.8333, 0.3568], ["H", 1.0, 0.3333, 0.3568], ["Ga", 0.0084, 0.5045, 0.9989], ["Ga", 0.1714, 0.8372, 0.999], ["Ga", 0.0047, 0.0024, 0.9991], ["Ga", 0.1695, 0.3345, 0.9999], ["Ga", 0.3393, 0.6756, 0.0008], ["Ga", 0.3392, 0.1692, 0.0072], ["Ga", 0.4979, 0.5036, 0.9996], ["Ga", 0.6739, 0.8355, 0.9985], ["Ga", 0.5103, 0.0043, 1.0], ["Ga", 0.674, 0.338, 0.9987], ["Ga", 0.8359, 0.667, 0.0004], ["Ga", 0.8408, 0.1708, 0.9987], ["N", 0.1706, 0.6725, 0.0146], ["N", 0.3418, 0.0032, 0.0145], ["N", 0.1707, 0.1677, 0.0144], ["N", 0.3323, 0.5034, 0.0144], ["N", 0.5099, 0.8382, 0.0144], ["N", 0.506, 0.3377, 0.0141], ["N", 0.6689, 0.6683, 0.0141], ["N", 0.8394, 0.0039, 0.0137], ["N", 0.6744, 0.1722, 0.0136], ["N", 0.84, 0.5033, 0.014], ["N", 0.0039, 0.8363, 0.0135], ["N", 0.0041, 0.3349, 0.0142], ["Ga", 0.1666, 0.6668, 0.0576], ["Ga", 0.3343, 0.9984, 0.0585], ["Ga", 0.1652, 0.1667, 0.0585], ["Ga", 0.3329, 0.5006, 0.0577], ["Ga", 0.5018, 0.8338, 0.0577], ["Ga", 0.5029, 0.3359, 0.0583], ["Ga", 0.6671, 0.6676, 0.0575], ["Ga", 0.8335, 0.0006, 0.0572], ["Ga", 0.6683, 0.1677, 0.0573], ["Ga", 0.8348, 0.5007, 0.0574], ["Ga", 0.0004, 0.8336, 0.0573], ["Ga", 0.9999, 0.3336, 0.0574], ["N", 0.0, 0.5, 0.0722], ["N", 0.1667, 0.8333, 0.0722], ["N", 0.0, 0.0, 0.0722], ["N", 0.1667, 0.3333, 0.0722], ["N", 0.3333, 0.6667, 0.0722], ["N", 0.3333, 0.1667, 0.0722], ["N", 0.5, 0.5, 0.0722], ["N", 0.6667, 0.8333, 0.0722], ["N", 0.5, 0.0, 0.0722], ["N", 0.6667, 0.3333, 0.0722], ["N", 0.8333, 0.6667, 0.0722], ["N", 0.8333, 0.1667, 0.0722], ["Ga", 0.0, 0.5, 0.1158], ["Ga", 0.1667, 0.8333, 0.1158], ["Ga", 0.0, 0.0, 0.1158], ["Ga", 0.1667, 0.3333, 0.1158], ["Ga", 0.3333, 0.6667, 0.1158], ["Ga", 0.3333, 0.1667, 0.1158], ["Ga", 0.5, 0.5, 0.1158], ["Ga", 0.6667, 0.8333, 0.1158], ["Ga", 0.5, 0.0, 0.1158], ["Ga", 0.6667, 0.3333, 0.1158], ["Ga", 0.8333, 0.6667, 0.1158], ["Ga", 0.8333, 0.1667, 0.1158], ["N", 0.1667, 0.6667, 0.13], ["N", 0.3333, 1.0, 0.13], ["N", 0.1667, 0.1667, 0.13], ["N", 0.3333, 0.5, 0.13], ["N", 0.5, 0.8333, 0.13], ["N", 0.5, 0.3333, 0.13], ["N", 0.6667, 0.6667, 0.13], ["N", 0.8333, 1.0, 0.13], ["N", 0.6667, 0.1667, 0.13], ["N", 0.8333, 0.5, 0.13], ["N", 0.0, 0.8333, 0.13], ["N", 1.0, 0.3333, 0.13], ["Ga", 0.1667, 0.6667, 0.1737], ["Ga", 0.3333, 1.0, 0.1737], ["Ga", 0.1667, 0.1667, 0.1737], ["Ga", 0.3333, 0.5, 0.1737], ["Ga", 0.5, 0.8333, 0.1737], ["Ga", 0.5, 0.3333, 0.1737], ["Ga", 0.6667, 0.6667, 0.1737], ["Ga", 0.8333, 1.0, 0.1737], ["Ga", 0.6667, 0.1667, 0.1737], ["Ga", 0.8333, 0.5, 0.1737], ["Ga", 0.0, 0.8333, 0.1737], ["Ga", 1.0, 0.3333, 0.1737], ["N", 0.0, 0.5, 0.1879], ["N", 0.1667, 0.8333, 0.1879], ["N", 0.0, 0.0, 0.1879], ["N", 0.1667, 0.3333, 0.1879], ["N", 0.3333, 0.6667, 0.1879], ["N", 0.3333, 0.1667, 0.1879], ["N", 0.5, 0.5, 0.1879], ["N", 0.6667, 0.8333, 0.1879], ["N", 0.5, 0.0, 0.1879], ["N", 0.6667, 0.3333, 0.1879], ["N", 0.8333, 0.6667, 0.1879], ["N", 0.8333, 0.1667, 0.1879], ["Ga", 0.0, 0.5, 0.2315], ["Ga", 0.1667, 0.8333, 0.2315], ["Ga", 0.0, 0.0, 0.2315], ["Ga", 0.1667, 0.3333, 0.2315], ["Ga", 0.3333, 0.6667, 0.2315], ["Ga", 0.3333, 0.1667, 0.2315], ["Ga", 0.5, 0.5, 0.2315], ["Ga", 0.6667, 0.8333, 0.2315], ["Ga", 0.5, 0.0, 0.2315], ["Ga", 0.6667, 0.3333, 0.2315], ["Ga", 0.8333, 0.6667, 0.2315], ["Ga", 0.8333, 0.1667, 0.2315], ["N", 0.1667, 0.6667, 0.2458], ["N", 0.3333, 1.0, 0.2458], ["N", 0.1667, 0.1667, 0.2458], ["N", 0.3333, 0.5, 0.2458], ["N", 0.5, 0.8333, 0.2458], ["N", 0.5, 0.3333, 0.2458], ["N", 0.6667, 0.6667, 0.2458], ["N", 0.8333, 1.0, 0.2458], ["N", 0.6667, 0.1667, 0.2458], ["N", 0.8333, 0.5, 0.2458], ["N", 0.0, 0.8333, 0.2458], ["N", 1.0, 0.3333, 0.2458], ["H", 0.3333, 1.0, 0.2685], ["H", 0.1667, 0.1667, 0.2685], ["H", 0.3333, 0.5, 0.2685], ["H", 0.5, 0.8333, 0.2685], ["H", 0.6667, 0.6667, 0.2685], ["H", 0.6667, 0.1667, 0.2685], ["H", 0.8333, 0.5, 0.2685], ["H", 0.0, 0.8333, 0.2685], ["H", 1.0, 0.3333, 0.2685], ["O", 0.5162, 0.8686, 0.9091], ["Y", 0.7782, 0.9685, 0.6949], ["O", 0.4114, 0.5852, 0.7751], ["Zr", 0.8707, 0.8343, 0.933], ["O", 0.3016, 0.1498, 0.6654], ["O", 0.3569, 0.5105, 0.8991], ["O", 0.6685, 0.2454, 0.7227], ["Y", 0.5619, 0.6958, 0.8105], ["O", 0.4748, 0.0131, 0.6666], ["O", 0.0319, 0.335, 0.9075], ["O", 0.8675, 0.5541, 0.7136], ["O", 0.2168, 0.6891, 0.9075], ["O", 0.0832, 0.8928, 0.731], ["O", 0.9922, 0.9878, 0.6678], ["Y", 0.1717, 0.4948, 0.6927], ["O", 0.0201, 0.854, 0.8994], ["O", 0.1908, 0.172, 0.8996], ["O", 0.7813, 0.8554, 0.8017], ["Zr", 0.7086, 0.5123, 0.8633], ["O", 0.1557, 0.3139, 0.667], ["O", 0.1612, 0.3125, 0.959], ["O", 0.0084, 0.0076, 0.9575], ["O", 0.061, 0.0116, 0.8481], ["Y", 0.0763, 0.3978, 0.8313], ["O", 0.0198, 0.5566, 0.8393], ["O", 0.5466, 0.3562, 0.8936], ["Y", 0.502, 0.71, 0.88], ["O", 0.845, 0.1706, 0.9565], ["O", 0.8882, 0.6479, 0.7787], ["Zr", 0.5445, 0.1663, 0.8779], ["O", 0.8365, 0.6735, 0.6639], ["O", 0.6924, 0.1666, 0.9037], ["O", 0.2192, 0.4142, 0.7358], ["O", 0.6872, 0.3574, 0.9581], ["O", 0.7961, 0.0944, 0.764], ["O", 0.5335, 0.0513, 0.8406], ["Zr", 0.8248, 0.3434, 0.6904], ["Zr", 0.0296, 0.7165, 0.8103], ["Y", 0.7346, 0.4403, 0.7553], ["O", 0.5658, 0.9076, 0.7158], ["O", 0.5282, 0.9992, 0.9591], ["Zr", 0.2483, 0.0256, 0.7564], ["O", 0.3695, 0.0202, 0.9012], ["Y", 0.2219, 0.5142, 0.9339], ["O", 0.2075, 0.72, 0.7921], ["O", 0.6572, 0.7977, 0.666], ["O", 0.397, 0.0226, 0.7866], ["O", 0.5646, 0.4344, 0.726], ["Y", 0.9068, 0.8693, 0.7629], ["Zr", 0.3753, 0.8646, 0.8202], ["O", 0.026, 0.4959, 0.9588], ["Zr", 0.9884, 0.2406, 0.752], ["Y", 0.6324, 0.496, 0.9339], ["O", 0.8094, 0.7948, 0.7184], ["Y", 0.5774, 0.0484, 0.7532], ["O", 0.3439, 0.7024, 0.9605], ["O", 0.9674, 0.3682, 0.7222], ["O", 0.4732, 0.4669, 0.666], ["O", 0.665, 0.342, 0.6658], ["Zr", 0.3844, 0.8544, 0.6951], ["O", 0.6678, 0.8707, 0.8505], ["O", 0.8125, 0.1681, 0.6688], ["Y", 0.8518, 0.8665, 0.8622], ["O", 0.3861, 0.7028, 0.8385], ["Zr", 0.2394, 0.5845, 0.763], ["O", 0.235, 0.3352, 0.8317], ["Zr", 0.341, 0.8571, 0.9338], ["O", 0.7186, 0.6978, 0.9004], ["O", 0.1514, 0.8098, 0.6708], ["O", 0.8242, 0.6714, 0.9589], ["O", 0.0746, 0.415, 0.7835], ["O", 0.8344, 0.5098, 0.8982], ["Y", 0.8555, 0.3588, 0.9298], ["O", 0.9834, 0.1222, 0.7168], ["O", 0.8593, 0.9993, 0.9082], ["O", 0.9967, 0.4806, 0.6654], ["O", 0.3624, 0.1642, 0.8507], ["O", 0.331, 0.6833, 0.6674], ["Zr", 0.1307, 0.1389, 0.813], ["O", 0.6651, 0.2388, 0.7845], ["Y", 0.7371, 0.0354, 0.8139], ["Zr", 0.5097, 0.2296, 0.808], ["O", 0.6534, 0.33, 0.8442], ["O", 0.3171, 0.201, 0.7873], ["O", 0.1002, 0.9181, 0.793], ["O", 0.7083, 0.8565, 0.9572], ["O", 0.2887, 0.1891, 0.7258], ["Zr", 0.1459, 0.153, 0.6898], ["O", 0.5686, 0.4189, 0.7887], ["O", 0.5563, 0.5562, 0.8504], ["O", 0.9579, 0.176, 0.8237], ["O", 0.2044, 0.8708, 0.9595], ["O", 0.878, 0.6887, 0.846], ["Zr", 0.979, 0.7491, 0.697], ["O", 0.478, 0.4935, 0.9599], ["O", 0.2482, 0.6806, 0.7249], ["O", 0.3813, 0.0047, 0.726], ["Y", 0.6482, 0.6077, 0.6905], ["Zr", 0.0454, 0.1771, 0.9264], ["Y", 0.393, 0.3866, 0.7562], ["O", 0.1962, 0.8477, 0.8486], ["Y", 0.0451, 0.6682, 0.8811], ["O", 0.533, 0.8807, 0.7929], ["Zr", 0.6841, 0.0033, 0.9314], ["Y", 0.3587, 0.3564, 0.8718], ["O", 0.0586, 0.1115, 0.7713], ["Zr", 0.2024, 0.0088, 0.8772], ["Y", 0.4806, 0.22, 0.6958]]}, "definitions": "The barrier for holes is the channel's valence edge less the insulator's, and that for electrons is the insulator's conduction edge less the channel's. By our own rule, the glass's valence edge passes over one filled level for every 20 anions, which in oxides usually puts it 0.2 to 0.7 eV under the highest, and with nitrogen can put it further. Its conduction edge passes over up to as many empty levels that are spread over fewer than ten atoms.", "run_times": ["r²SCAN and HSE06 on the channel's crystal (4 atoms): 11 s on 16 vCPUs (Intel Xeon).", "melt, quench and vibrations of the glass with PET-MAD, 6 runs (99 atoms): 1,968 to 2,516 s each on 4 vCPUs (AMD EPYC).", "r²SCAN relaxation of the glass in the DFT code, 6 runs (99 atoms): 97 to 996 s each on 16 vCPUs (AMD EPYC, Intel Xeon).", "levels of the glass in the DFT code, once with HSE06 and twice with dielectric-dependent PBE0, 6 runs (99 atoms): 216 to 471 s each on 16 vCPUs (AMD EPYC, Intel Xeon).", "melt and quench of the insulator on the channel with PET-MAD, 10 runs (276 atoms): 703 to 1,451 s each on 16 vCPUs (AMD EPYC, Intel Xeon).", "r²SCAN relaxation of the stack in the DFT code, 10 runs (366 atoms): 342 to 934 s each on 16 vCPUs (AMD EPYC, Intel Xeon)."]}